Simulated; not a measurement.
{"formula": "Cs2Li2GeO4", "space_group": "P-1", "property": "refractive index and optical absorption", "method": {"name": "r²SCAN by independent particles, moved to HSE06's gap, without excitons, local fields, phonons or spin–orbit coupling", "program": "dft", "known_error": "In our tests on 54 crystals with direct gaps over 1.2 eV, it missed the refractive index measured below the gap by 3% on average, while Abbe numbers were about a quarter too high, and absorption near the edge was often only half the measured."}, "notes": ["The remaining notes are on the crystal's structure and ground state.", "The gap in r²SCAN is typically 20 to 30% too narrow, by our tests."], "structure": {"cell": {"a": 5.678, "b": 5.825, "c": 9.434, "alpha": 84.25, "beta": 76.22, "gamma": 86.99}, "sites": [["Cs", "2i", 0.0174, 0.1487, 0.2875], ["Cs", "2i", 0.2859, 0.7306, 0.016], ["Li", "2i", 0.1946, 0.5866, 0.4215], ["Li", "2i", 0.4322, 0.1835, 0.4397], ["Ge", "2i", 0.3615, 0.3182, 0.7054], ["O", "2i", 0.1426, 0.3599, 0.5958], ["O", "2i", 0.2353, 0.2006, 0.8826], ["O", "2i", 0.4063, 0.8608, 0.3988], ["O", "2i", 0.4811, 0.4291, 0.2902]], "relaxed_in": "r²SCAN", "starting_structure": "a measured one from the Crystallography Open Database"}, "values": {"refractive_index_at_long_wavelengths": 1.72, "electronic_permittivity": 2.95, "refractive_index_at_589_nm": 1.74, "refractive_index_at_589_nm_by_polarisation": {"at 31° from b": 1.73, "at 46° from a": 1.74, "at 39° from c": 1.75}, "birefringence_at_long_wavelengths": 0.019, "birefringence_at_589_nm": 0.02, "abbe_number": 46, "onset_of_direct_absorption_at_1_per_μm_eV": 5.78, "onset_above_band_gap_eV": 0.46, "onset_of_direct_absorption_at_10_per_μm_eV": 6.48, "direct_absorption_at_589_nm_per_μm": 0, "efficiency_of_an_ideal_solar_cell_0.5_μm_thick_by_direct_absorption_percent": 0.0}, "ground_state": {"method": "r²SCAN", "program": "dft", "energy_above_hull_meV_per_atom": 0, "magnetic_order": "none"}, "notes_on_the_results": {"notes": ["Every transition is moved up by 0.93 eV, which makes the least direct gap 5.42 eV, as in HSE06. The band gap in HSE06 is 5.32 eV, and without phonons nothing is absorbed between the two.", "The transition across r²SCAN's least direct gap, at Γ, is weak: its Kane energy 2|p|²/m is 0.17 eV, as a mean over polarisations. That is summed over the 2 transitions within about 0.03 eV of the lowest. The first transition at that point whose mean Kane energy is 1 eV or more lies 0.35 eV higher.", "Direct absorption that is under 1 per μm, but can still matter in a thick piece, begins at the least direct gap of 5.42 eV.", "Some polarisation reaches 1 per μm at 5.74 eV, and at 5.90 eV all of them do, a spread of 0.16 eV. The first polarisation lies at 20° from a and the last at 41° from c, 53° apart.", "Up to 12 eV, the mean ε₂, smoothed, has peaks of 3.1 at 7.6 eV and 2.2 at 9.9 eV.", "The onsets share the error of HSE06's gap. In our tests on crystals other than halides to which it gave 4 to 6 eV, HSE06 missed 14 measured band gaps by 0.4 eV on average, nearly always too narrow, and 28 edges of absorption by as much, either way."]}, "run_times": {"this_property": ["HSE06 single point with band energies (18 atoms, 24 k-points, bands at 4 k-points): 23 s on 16 vCPUs (AMD EPYC).", "r²SCAN single point with independent-particle optics, 2 runs (18 atoms, 60 k-points): 11 s (1 k-point for the optics, 34 empty bands) and 2.1 min (62 empty bands) on 16 vCPUs (AMD EPYC).", "Together these used 43 vCPU-minutes."]}}